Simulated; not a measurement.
{"formula": "C13H12ClN3O3S", "space_group": "P-1", "property": "Bader charges", "method": {"name": "r²SCAN+rVV10, with Bader's analysis of the density", "program": "our DFT code", "known_error": "In our tests on over 100 crystals, our DFT code's and VASP's mean charges of an element differed by 0.01 e in the median, and by about 0.3 e at most, in perchlorates, where our DFT code's match a calculation with all the electrons."}, "notes": ["Sites are numbered by element in the order of the structure's list, and are given only where an element's atoms differ by 0.05 e or more.", "A Bader charge is not an oxidation state: in a salt it's usually smaller, and in an alloy it also counts how the atoms share the space.", "Our own script averages the atoms' charges, and gives any maximum of the density on a bond between two like atoms of a non-metal or metalloid to those atoms.", "The remaining notes are on the crystal's structure and ground state.", "In a crystal of molecules, the gap in r²SCAN+rVV10 was typically 35 to 45% narrower than by G₀W₀ in our tests."], "values": {"mean_charges_e": {"C": 0.25, "H": 0.16, "O": -1.34, "N": -1.36, "S": 3.14, "Cl": -0.24}, "charges_of_unlike_sites_e": {"C1": 0.43, "C2": -0.01, "C3": 0.01, "C4": -0.02, "C5": 0.05, "C6": 1.52, "C7": 0.01, "C8": 0.61, "C9": -0.01, "C10": 0.01, "C11": -0.22, "C12": 0.99, "C13": -0.06, "H1": 0.09, "H2": 0.11, "H3": 0.1, "H4": 0.11, "H5": 0.08, "H6": 0.48, "H7": 0.14, "H8": 0.12, "H9": 0.05, "H10": 0.5, "H11": 0.03, "H12": 0.07, "O1": -1.24, "O2": -1.38, "O3": -1.4, "N1": -1.33, "N2": -1.31, "N3": -1.44}, "mean_basin_volumes_Å3": {"C": 9.9, "H": 5.5, "O": 17.5, "N": 14.2, "S": 5.7, "Cl": 31.2}}, "structure": {"cell": {"a": 7.79, "b": 9.253, "c": 9.997, "alpha": 90.12, "beta": 108.35, "gamma": 103.96}, "sites": [["C", "2i", 0.0074, 0.2937, 0.4162], ["C", "2i", 0.0316, 0.6549, 0.7197], ["C", "2i", 0.1081, 0.6959, 0.5034], ["C", "2i", 0.1867, 0.6004, 0.7764], ["C", "2i", 0.1894, 0.8967, 0.1136], ["C", "2i", 0.2046, 0.1494, 0.5743], ["C", "2i", 0.2139, 0.9492, 0.9891], ["C", "2i", 0.2245, 0.9972, 0.2278], ["C", "2i", 0.263, 0.6398, 0.5598], ["C", "2i", 0.2729, 0.1014, 0.9836], ["C", "2i", 0.303, 0.5939, 0.6962], ["C", "2i", 0.3053, 0.1947, 0.1037], ["C", "2i", 0.3871, 0.1079, 0.6012], ["H", "2i", 0.0616, 0.3415, 0.2203], ["H", "2i", 0.074, 0.729, 0.3968], ["H", "2i", 0.1868, 0.8735, 0.8979], ["H", "2i", 0.2011, 0.9582, 0.3244], ["H", "2i", 0.2175, 0.5638, 0.8825], ["H", "2i", 0.2441, 0.2484, 0.4003], ["H", "2i", 0.2885, 0.1468, 0.8871], ["H", "2i", 0.3502, 0.6278, 0.497], ["H", "2i", 0.3687, -0.0081, 0.627], ["H", "2i", 0.3849, 0.3767, 0.0032], ["H", "2i", 0.4418, 0.1245, 0.513], ["H", "2i", 0.4888, 0.1789, 0.6934], ["O", "2i", 0.1049, 0.1088, 0.6474], ["O", "2i", 0.4077, 0.4782, 0.3325], ["O", "2i", 0.4534, 0.396, 0.842], ["N", "2i", 0.1645, 0.2385, 0.4652], ["N", "2i", 0.2828, 0.1448, 0.2235], ["N", "2i", 0.3588, 0.3491, 0.0953], ["S", "2i", 0.4984, 0.4715, 0.2292], ["Cl", "2i", 0.1146, 0.7067, 0.1275]], "relaxed_in": "r²SCAN+rVV10", "starting_structure": "a measured one from the Crystallography Open Database"}, "ground_state": {"method": "r²SCAN+rVV10", "program": "our DFT code", "energy_above_hull_meV_per_atom": 262, "magnetic_order": "none"}, "run_times": {"this_property": ["Our DFT code, r²SCAN+rVV10 single point with Bader charges (66 atoms, 75 k-points): 47 s on 16 vCPUs (Intel Xeon)."]}}